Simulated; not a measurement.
{"formula": "CeGdO2S", "space_group": "P3m1", "property": "relaxed structure and formation energy", "method": {"name": "r²SCAN", "program": "dft", "known_error": "On oxides and halides in our tests, it missed measured formation enthalpies by 0.07 eV per atom and volumes by 1% on average."}, "notes": ["A learned potential took the relaxation's first steps, and DFT finished it. No distortion of lower symmetry was looked for, except any that an order of spins or orbitals brings, so the crystal may be unstable against one.", "The hull is built from a list of measured and predicted phases of these elements, in the same method. Most of those were relaxed by a learned potential and then loosely by DFT, which in a few left the potential's cell as it was.", "A label such as O1 counts that element's sites, in the structure's order.", "Our list of phases has no other structure of this formula, so none was compared.", "r²SCAN leaves the 4f electron of trivalent Ce at the Fermi level, which can make an insulator a metal. A partly filled 4f shell has several states in r²SCAN, and a calculation can end in one that is up to 0.1 eV per atom above the lowest.", "Beside the open 4f shell of trivalent Ce, Eu or Yb, the gap in r²SCAN usually opens at the 4f levels, and was 4 to 8 times too narrow in our tests on five oxides.", "r²SCAN can choose the wrong magnetic order, or give one to a crystal that really has none.", "The moment on Ce is the spin alone, without the orbital moment, which opposes the spin and is usually larger."], "caution": "Some of these results are doubtful; see the notes after them.", "values": {"formation_energy_eV_per_atom": -3.394, "energy_above_hull_meV_per_atom": 10, "cohesive_energy_eV_per_atom": 6.72, "band_gap_eV": 0.51, "gap_is_direct": true, "least_direct_gap_eV": 0.51, "density_g_per_cm3": 6.64, "volume_Å3_per_atom": 18.09, "magnetic_order": "ferrimagnetic", "kind_of_order_is_decided_in_this_method": false, "net_moment_μB_per_formula_unit": 6.0, "dimensions_of_bonding": 3, "is_polar": true, "nearest_neighbours_Å": {"Gd–O": 2.3, "Ce–O": 2.36, "Gd–S": 2.94}, "neighbours": {"Ce": "4 O (3 at 2.36 and 1 at 2.40 Å) and 3 S at 2.99 Å", "Gd": "4 O (1 at 2.30 and 3 at 2.34 Å) and 3 S at 2.94 Å", "O1": "3 Gd at 2.34 Å and 1 Ce at 2.40 Å", "O2": "1 Gd at 2.30 Å and 3 Ce at 2.36 Å", "S": "3 Gd at 2.94 Å and 3 Ce at 2.99 Å"}, "shortest_distances_of_other_pairs_Å": {"Ce–Gd": 3.73, "Ce–Ce": 3.93, "Gd–Gd": 3.93}, "lowest_mixture_of_other_formulas": [{"formula": "Ce2O2S", "space_group": "P-3m1", "share_of_atoms": 0.5, "formation_energy_eV_per_atom": -3.386, "structure_is_from": "the Materials Project"}, {"formula": "Gd2O2S", "space_group": "P-3m1", "share_of_atoms": 0.5, "formation_energy_eV_per_atom": -3.422, "structure_is_from": "the Materials Project"}], "energy_above_that_mixture_meV_per_atom": 10}, "structure": {"cell": {"a": 3.926, "c": 6.774}, "sites": [["Ce", "1a", 0, 0, 0], ["Gd", "1b", "1/3", "2/3", 0.4369], ["O", "1a", 0, 0, 0.3541], ["O", "1b", "1/3", "2/3", 0.0969], ["S", "1c", "2/3", "1/3", 0.7125]], "relaxed_in": "r²SCAN", "before_relaxation": {"source": "a calculated one from the Open Quantum Materials Database", "space_group": "P3m1", "cell": {"a": 3.943, "c": 6.778}, "sites": [["Ce", "1a", 0, 0, 0], ["Gd", "1b", "1/3", "2/3", 0.4402], ["O", "1a", 0, 0, 0.3617], ["O", "1b", "1/3", "2/3", 0.1028], ["S", "1c", "2/3", "1/3", 0.7144]]}}, "notes_on_the_results": {"notes": ["Through its 4 O and 3 S, Ce shares edges with 6 Ce and 6 Gd, and corners with 3 Gd. Through its 4 O and 3 S, Gd shares edges with 6 Ce and 6 Gd, and corners with 3 Ce.", "The formation energy is relative to fcc Ce, ferromagnetic hcp Gd, O₂ molecules and orthorhombic S₈.", "The magnetic order is undecided, since the lowest states are too close to rank with confidence.", "The gap depends on the order: in r²SCAN and on the same k-points, another state, with opposed spins and no net moment, has a gap that is 0.13 eV wider.", "The band gap is direct, at K. Both edges of the gap belong to the minority spin. The valence bands are as high at H, to within 0.01 eV."]}, "run_times": {"relaxation_and_ground_state": ["The learned potential PET-OMat, first guess at the structure, which DFT may not use (5 atoms): 11 s on 4 vCPUs (AMD EPYC).", "r²SCAN single point, 13 runs (spin-polarised): from 15 s (5 atoms, 196 k-points, light settings) to 8.2 min (10 atoms, 96 k-points, light settings) on 4 vCPUs, summing to 23 min.", "r²SCAN single point, 2 runs (spin-polarised): 78 s (10 atoms, 288 k-points) and 2.9 min (20 atoms, 48 k-points, light settings) on 16 vCPUs (Intel Xeon).", "r²SCAN relaxation (5 atoms, 243 k-points, spin-polarised, 8 steps): 2.3 min on 4 vCPUs (Intel Xeon).", "r²SCAN relaxation (10 atoms, 120 k-points, spin-polarised, 7 steps): 3.0 min on 16 vCPUs (Intel Xeon).", "r²SCAN single point with band energies, 2 runs (5 atoms, 576 k-points, spin-polarised): 62 s (bands at 10 k-points) and 2.8 min (bands at 163 k-points) on 4 vCPUs.", "Together these used 3.8 vCPU-hours."]}}